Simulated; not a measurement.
{"formula": "K2Tl12O7", "space_group": "P-3", "property": "relaxed structure and formation energy", "method": {"name": "r²SCAN+rVV10", "program": "our DFT code", "known_error": "On layered crystals in our tests, it missed measured formation enthalpies by 0.08 eV per atom and volumes by 1.9% on average. Its competing phases and elements may have used any of our builds. Put on one zero, their energies agreed within 0.13 meV per atom in nine of ten, but about one magnetic run in fifty ended in another state."}, "notes": ["A learned potential took the relaxation's first steps, and DFT finished it. No distortion of lower symmetry was looked for, except any that an order of spins or orbitals brings, so the crystal may be unstable against one.", "The values with spin–orbit coupling rest on a further run, with no atom moved. All the others leave it out. In our tests on six compounds, our DFT code and VASP differed by 0.01 eV per atom on average in the coupling's effect on the formation energy.", "The hull is built from a list of measured and predicted phases of these elements, in the same method. Most of those were relaxed by a learned potential and then loosely by DFT, which in a few left the potential's cell as it was.", "Without spin–orbit coupling, which lowers free atoms of Tl, Pb, Bi and Po, the cohesive energy is too high.", "A label such as Tl1 counts that element's sites, in the structure's order.", "The formation energy is relative to bcc K, hcp Tl and O₂ molecules.", "Our list of phases has no other structure of this formula, so none was compared.", "The gap in r²SCAN+rVV10 is typically 20 to 30% too narrow, by our tests."], "structure": {"cell": {"a": 9.318, "c": 6.349}, "sites": [["K", "2d", "1/3", "2/3", 0.2692], ["Tl", "6g", 0.0491, 0.2368, 0.2375], ["Tl", "6g", 0.1022, 0.478, 0.7774], ["O", "1a", 0, 0, 0], ["O", "6g", 0.1332, 0.7105, 0.005]], "relaxed_in": "r²SCAN+rVV10", "before_relaxation": {"source": "a guess, made by putting other elements into another crystal's structure, and relaxing or resizing it with learned potentials", "space_group": "P-3", "cell": {"a": 9.42, "c": 6.514}, "sites": [["K", "2d", "1/3", "2/3", 0.2731], ["Tl", "6g", 0.0477, 0.2363, 0.2301], ["Tl", "6g", 0.1038, 0.4792, 0.7857], ["O", "1a", 0, 0, 0], ["O", "6g", 0.1331, 0.7113, 0.0077]]}}, "values": {"formation_energy_eV_per_atom": -0.809, "energy_above_hull_meV_per_atom": 0, "cohesive_energy_eV_per_atom": 3.19, "band_gap_eV": 1.11, "gap_is_direct": false, "least_direct_gap_eV": 1.25, "density_g_per_cm3": 9.19, "volume_Å3_per_atom": 22.73, "magnetic_order": "none", "formation_energy_with_spin_orbit_eV_per_atom": -0.747, "band_gap_with_spin_orbit_eV": 1.01, "least_direct_gap_with_spin_orbit_eV": 1.16, "dimensions_of_bonding": 2, "is_polar": false, "nearest_neighbours_Å": {"Tl–O": 2.44, "K–O": 2.69}, "neighbours": {"K": "3 O at 2.69 Å [KO₃, with angles of 85°]", "Tl1": "3 O (1 at 2.51 and 2 at 2.52 Å) [TlO₃ trigonal pyramid]", "Tl2": "3 O (1 at 2.44, 1 at 2.50 and 1 at 2.51 Å) [TlO₃ trigonal pyramid]", "O1": "6 Tl at 2.52 Å [OTl₆ octahedron]", "O2": "5 Tl at 2.44 to 2.52 Å and 1 K at 2.69 Å [OTl₅K octahedron, uneven bonds, angles 86 to 92°]"}, "shortest_distances_of_other_pairs_Å": {"Tl–Tl": 3.44, "K–Tl": 3.53}, "lowest_mixture_of_other_formulas": [{"formula": "Tl2O", "space_group": "R-3m", "share_of_atoms": 0.714, "formation_energy_eV_per_atom": -0.68, "structure_is_from": "the Materials Project"}, {"formula": "KTlO", "space_group": "C2/m", "share_of_atoms": 0.286, "formation_energy_eV_per_atom": -1.128, "structure_is_from": "the Materials Project"}], "energy_above_that_mixture_meV_per_atom": -1}, "notes_on_the_results": {"notes": ["Through its 3 O, Tl1 shares edges with 3 Tl, and corners with 7 Tl (Tl–O–Tl 88 to 180°). Through its 3 O, Tl2 shares edges with 2 Tl, and corners with 8 Tl (Tl–O–Tl 87 to 178°). That count leaves out K.", "The strongest bonds, judged by their lengths, form layers, and the shortest contact between those is K–Tl at 3.79 Å.", "The relaxed crystal is itself among the listed phases, one built by analogy with a form of K₂Tl₁₂Te₇.", "No moments survive from a start with parallel spins.", "The band gap is indirect, from a point near k = (0.33, 0.33, 0.34) to M. The least direct gap lies at M. Here k is in the reciprocal axes of the conventional cell."]}, "run_times": {"relaxation_and_ground_state": ["The learned potential PET-MAD, first guess at the structure, which DFT may not use (21 atoms): 19 s on 4 vCPUs (Intel Xeon).", "Our DFT code, r²SCAN+rVV10 single point, 2 runs (21 atoms): 8 s (96 k-points) and 15 s (24 k-points, spin-polarised) on 16 vCPUs.", "Our DFT code, r²SCAN+rVV10 single point (21 atoms, 12 k-points): 11 s on 4 vCPUs (Intel Xeon).", "Our DFT code, r²SCAN+rVV10 relaxation (21 atoms, 24 k-points, 6 steps): 10 s on 16 vCPUs (Intel Xeon).", "Our DFT code, r²SCAN+rVV10 single point with band energies, 2 runs (21 atoms, 24 k-points): 17 s (bands at 31 k-points) and 18 s (bands at 29 k-points) on 16 vCPUs (Intel Xeon).", "Our DFT code, r²SCAN+rVV10 single point with band energies (21 atoms, 24 k-points, bands at 7 k-points): 21 s on 4 vCPUs (Intel Xeon).", "Our DFT code, r²SCAN+rVV10+SOC single point with band energies (21 atoms, 12 k-points, bands at 8 k-points): 20 s on 16 vCPUs (Intel Xeon).", "Together these used 27 vCPU-minutes."]}}